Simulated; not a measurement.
{"material": "AlN with B on 8.33% of the cation sites, as a (0001) film at -1% biaxial strain", "series": ["AlN with 4 X on cation sites, in a cell of 48 formula units, as a film at -1% strain: the element X changes", "AlN with n B on cation sites, in a cell of 48 formula units, as a film at -1% strain: the number n changes", "AlN with 4 B on cation sites, in a cell of 48 formula units, as a film: the strain changes", "Wurtzites with 4 B on cation sites, in a cell of 48 formula units, as a film at -1% strain: the host changes"], "method": "Plane-wave PAW DFT in our DFT code, with static nuclei, in a neutral periodic cell of 48 formula units, Al44B4N48. Structures were searched with the learned potential PET-MAD, which also proposed the steps, and relaxed on r²SCAN+rVV10's forces at the k-point (¼, ¼, ¼). Values in r²SCAN, PBEsol and LDA are each relaxed again in that functional, on its own lattice, and HSE06's are single points on the r²SCAN+rVV10 structures. Energies, gaps and charges are taken on four k-points that include Γ, after a search for lower electronic states, which also tries spin in the main method, and in the others if the gap is narrow. A gap is between the last filled and the first empty level there, a defect's included. The smooth cutoff is centred at 570 eV, or 510 eV in HSE06. The film is a bulk cell with no surfaces, whose plane is held at this strain from the same composition's stress-free wurtzite phase (positive is tensile). Its height is free. The cations are in one fixed quasi-random arrangement. Coordinations are Hoppe's effective ones, with their weighted bond lengths. The dopants' and vacancies' sites aren't searched again in the reversed state, so it can differ in energy. Uniform reversal is a climbing elastic band on which the columns of atoms along c are held in step. The atoms are otherwise free. A barrier is its top over the starting state. That top wasn't tested for a second unstable direction, so a lower way may lie beside it. The polarisation is half the charge that a reversal moves along c, by Berry phases. Those phases, and the images' and the reversed state's energies, are at (¼, ¼, ¼). The steepest slope is the field along c at which the band's own path would run downhill throughout. Nothing is relaxed in a field, so it only estimates the intrinsic coercive field. Real films switch by nuclei and moving walls, at lower fields. The free path holds no atoms, and its barrier depends on the cell's size. It was searched with PET-MAD, on which its way between the saddles rests. The other methods have only the saddle that is highest in the main one.", "known_errors": ["The checks against measurements give mean differences, for r²SCAN+rVV10 unless another method is named. Our marks were set beforehand. A value's is in brackets, and changes between compositions or stresses have to be within 50% of their size, with 80% going the right way.", "The polarisation, against the remanent one of AlScN, AlBN, AlYN, AlGdN, GaScN and ZnMgO films: 7% off on 15 values (mark 10%); the changes are 37% off; 6 of 6 go the right way. This met our marks.", "The steepest slope of a uniform reversal's energy against its polarisation, in stress-free cells, against alloy films' coercive fields: 4.0 times as large on 9 values (mark 50%). This missed our marks. In clamped AlScN it's 6 times. Films switch by nuclei and moving walls.", "That slope's relative changes, against those of coercive fields: the changes are 39% off; 12 of 14 go the right way. This met our marks.", "Barriers have no measured values. Other dopants weren't checked, nor the effects of vacancies.", "VASP's r²SCAN+rVV10 differs by 1% on 6 barriers (of 228 meV per formula unit on average).", "In undoped crystals, on 24 barriers (of 409 meV per formula unit on average), the differences from the RPA are 3% for r²SCAN+rVV10, 4% for r²SCAN, 8% for PBEsol, 4% for LDA and 2% for HSE06.", "The free path is searched twice, the second time harder, and the lower sound one is kept. ", "Our DFT code warns that the Berry phases' mesh is coarse, but 2×2×4 k-points changed 7 polarisations by 0.2% at most.", "Another quasi-random arrangement of the dopants changed 12 uniform barriers by 4% on average, and 19 meV per formula unit at most."], "starting_state": {"r²SCAN+rVV10": {"a_A": 3.031, "c_A": 4.934, "c_over_a": 1.628, "mean_u": 0.3791, "least_and_most_buckling_of_a_column_A": [0.54, 0.72], "volume_per_cation_site_A3": 19.62, "by_element": {"Al": {"coordination": 4.0, "bond_A": 1.873, "bader_charge_e": 2.5}, "B": {"coordination": 4.0, "bond_A": 1.651, "bader_charge_e": 2.2}, "N": {"coordination": 3.8, "bond_A": 1.841, "bader_charge_e": -2.48}}, "mean_stress_in_the_plane_GPa": -5.3}, "gap_eV": {"r²SCAN+rVV10": 5.13, "HSE06": 5.88}}, "uniform_reversal": {"by the layered hexagonal structure": {"motion": "Each buckled layer flattens, and buckles the other way.", "barrier_meV_per_formula_unit": {"r²SCAN+rVV10": 462.1, "r²SCAN": 459.7, "PBEsol": 435.7, "LDA": 451.2, "HSE06": 456.5}, "polarisation_uC_per_cm2": {"r²SCAN+rVV10": 143.5, "r²SCAN": 143.2, "PBEsol": 142.6, "LDA": 145.0}, "steepest_slope_as_a_field_there_and_back_MV_per_cm": {"r²SCAN+rVV10": [40.8, 40.9], "r²SCAN": [40.9, 41.1], "PBEsol": [38.2, 38.4], "LDA": [40.0, 40.0]}, "reversed_state's_energy_meV_per_formula_unit": {"r²SCAN+rVV10": 0.0, "r²SCAN": 0.0, "PBEsol": 0.0, "LDA": 0.0}, "r²SCAN+rVV10": {"anions'_mean_travel_against_the_cations_A": 1.193, "effective_charge_of_an_anion_over_that_travel_e": -2.95, "images": {"charge_switched_uC_per_cm2": [0.0, 7.3, 20.4, 40.3, 67.7, 103.4, 143.9, 183.9, 219.1, 247.1, 266.9, 279.9, 287.1], "energy_meV_per_formula_unit": [0.0, 18.9, 75.8, 174.2, 301.5, 417.4, 462.7, 418.0, 303.4, 172.6, 75.0, 18.6, 0.0], "largest_force_left_eV_per_A": 0.04}}, "top": {"r²SCAN+rVV10": {"a_A": 3.031, "c_A": 4.655, "c_over_a": 1.536, "mean_u": 0.5003, "least_and_most_buckling_of_a_column_A": [-0.01, 0.01], "volume_per_cation_site_A3": 18.51, "by_element": {"Al": {"coordination": 3.4, "bond_A": 1.801, "bader_charge_e": 2.52}, "B": {"coordination": 3.0, "bond_A": 1.473, "bader_charge_e": 2.31}, "N": {"coordination": 3.0, "bond_A": 1.733, "bader_charge_e": -2.5}}, "mean_stress_in_the_plane_GPa": -33.1}, "gap_eV": {"r²SCAN+rVV10": 4.32, "HSE06": 5.03}}}}, "lowest_free_path_found": {"search": "PET-MAD relaxed 10 paths, towards 1 reversed state. The one that was kept, by its r²SCAN+rVV10 top, began as the route by the layered hexagonal structure, taken by single columns. It has 25 high summits in PET-MAD, of which r²SCAN+rVV10 refined 1.", "barrier_meV_per_formula_unit": {"r²SCAN+rVV10": 89.3, "r²SCAN": 85.2, "PBEsol": 87.3, "LDA": 91.1, "HSE06": 85.7}, "r²SCAN+rVV10": {"barrier_eV_per_cell": 4.29, "barrier_over_the_lowest_uniform_one": 0.19, "columns_at_the_top": {"under a fifth of the way": 16, "on their way": 1, "over four fifths of the way": 7}}, "top": {"r²SCAN+rVV10": {"a_A": 3.031, "c_A": 5.019, "c_over_a": 1.656, "mean_u": 0.4554, "least_and_most_buckling_of_a_column_A": [-0.73, 0.74], "volume_per_cation_site_A3": 19.96, "by_element": {"Al": {"coordination": 3.9, "bond_A": 1.865, "bader_charge_e": 2.5}, "B": {"coordination": 3.9, "bond_A": 1.638, "bader_charge_e": 2.22}, "N": {"coordination": 3.8, "bond_A": 1.832, "bader_charge_e": -2.48}}, "mean_stress_in_the_plane_GPa": -6.8}, "gap_eV": {"r²SCAN+rVV10": 4.7, "HSE06": 5.43}}}, "changes": {"from": "AlN with B on 8.33% of the cation sites, as a (0001) film at 0% biaxial strain", "the barrier to uniform reversal by the layered hexagonal structure, in meV per formula unit": {"r²SCAN+rVV10": 62.2, "r²SCAN": 59.6, "PBEsol": 62.1, "LDA": 65.6, "HSE06": 60.9, "methods_agree_on_the_sign": "yes"}, "the barrier on the lowest free path found, in meV per formula unit": {"r²SCAN+rVV10": 3.7, "r²SCAN": 3.5, "PBEsol": 3.2, "LDA": 3.3, "HSE06": 3.3, "methods_agree_on_the_sign": "yes"}, "the polarisation that reverses by the layered hexagonal structure, in μC/cm²": {"r²SCAN+rVV10": 4.6, "r²SCAN": 4.6, "PBEsol": 4.9, "LDA": 5.1, "methods_agree_on_the_sign": "yes"}}, "r²SCAN+rVV10_structure_at_the_top_by_the_layered_hexagonal_structure": {"cell_A": [[9.092, 0.0, 0.0], [0.0, 10.498, 0.0], [0.0, 0.0, 9.309]], "fractional_positions": {"Al": "0.9963 0.9991 0.9697; 0.1625 0.2501 0.9645; 0.9970 0.1669 0.2375; 0.1676 0.4153 0.2140; 0.0103 0.9970 0.4693; 0.1800 0.2476 0.4754; 0.0014 0.1657 0.7022; 0.1791 0.4185 0.7229; 0.9987 0.5009 0.9699; 0.1653 0.7480 0.9766; 0.9929 0.6685 0.2347; 0.1696 0.9180 0.2112; 0.0114 0.5004 0.4697; 0.1806 0.7491 0.4624; 0.0048 0.6679 0.7049; 0.1735 0.9163 0.7277; 0.3346 0.0005 0.9703; 0.5050 0.2541 0.9937; 0.3329 0.1613 0.2057; 0.4986 0.4279 0.2187; 0.4855 0.2522 0.4486; 0.3403 0.1739 0.7372; 0.3391 0.4959 0.9767; 0.5051 0.7474 0.9477; 0.3435 0.6658 0.2064; 0.5036 0.9072 0.2043; 0.4893 0.7484 0.4909; 0.3362 0.6546 0.7319; 0.4967 0.9216 0.7330; 0.6705 0.0021 0.9714; 0.8328 0.2512 0.9633; 0.6677 0.1675 0.2360; 0.8275 0.4265 0.2367; 0.6511 0.0000 0.4674; 0.8318 0.2538 0.4745; 0.6582 0.1767 0.7019; 0.8270 0.4193 0.7029; 0.6680 0.5009 0.9685; 0.8322 0.7487 0.9506; 0.8273 0.9081 0.2382; 0.6476 0.5030 0.4729; 0.8273 0.7473 0.4868; 0.6610 0.6595 0.7153; 0.8303 0.9200 0.7016", "B": "0.3341 0.9969 0.4694; 0.4990 0.4146 0.7261; 0.3343 0.4978 0.4613; 0.6671 0.6678 0.2229", "N": "0.9974 0.9954 0.2337; 0.1681 0.2479 0.2304; 0.0026 0.1698 0.4693; 0.1959 0.4244 0.4773; 0.0033 0.9970 0.7056; 0.1692 0.2500 0.7098; 0.9981 0.1651 0.9707; 0.1641 0.4167 0.9605; 0.0021 0.4993 0.2351; 0.1709 0.7492 0.2280; 0.0025 0.6733 0.4635; 0.1949 0.9246 0.4697; 0.0034 0.4992 0.7048; 0.1742 0.7472 0.7113; 0.9983 0.6667 0.9766; 0.1623 0.9148 0.9694; 0.3385 0.9948 0.1851; 0.4985 0.2517 0.2277; 0.3359 0.1378 0.4697; 0.4710 0.4261 0.4389; 0.3340 0.0072 0.7549; 0.4969 0.2760 0.7143; 0.3352 0.1741 0.9736; 0.5096 0.4178 0.0047; 0.3263 0.5022 0.1897; 0.5254 0.7365 0.2209; 0.3350 0.6383 0.4719; 0.4707 0.9212 0.4677; 0.3619 0.4853 0.7506; 0.4931 0.7539 0.7180; 0.3352 0.6685 0.9674; 0.5071 0.9135 0.9698; 0.6639 0.9998 0.2327; 0.8312 0.2570 0.2276; 0.6594 0.1726 0.4709; 0.8281 0.4248 0.4733; 0.6620 0.0061 0.7065; 0.8337 0.2505 0.7105; 0.6661 0.1675 0.9673; 0.8336 0.4179 0.9666; 0.6669 0.5278 0.2304; 0.8079 0.7370 0.2235; 0.6593 0.6681 0.5060; 0.8296 0.9177 0.4693; 0.6399 0.4830 0.7107; 0.8353 0.7500 0.7142; 0.6687 0.6626 0.9318; 0.8323 0.9144 0.9709"}}, "run_times": ["one route's r²SCAN+rVV10 relaxations and elastic bands in our DFT code, with starts and steps from PET-MAD (96 atoms): 517 s on 8 vCPUs (AMD EPYC).", "a search for paths with PET-MAD, and its r²SCAN+rVV10 saddles in our DFT code, 2 runs (96 atoms): 2,354 to 3,909 s each on 16 vCPUs (AMD EPYC).", "r²SCAN+rVV10 single points in our DFT code, with a search for lower electronic states and Bader charges (96 atoms): 147 s on 16 vCPUs (AMD EPYC).", "the phases, bands and saddle relaxed again in r²SCAN, in our DFT code, with steps from PET-MAD (96 atoms): 483 s on 8 vCPUs (AMD EPYC).", "r²SCAN single points in our DFT code, with a search for lower electronic states (96 atoms): 30 s on 16 vCPUs (AMD EPYC).", "the phases, bands and saddle relaxed again in PBEsol, in our DFT code, with steps from PET-MAD (96 atoms): 356 s on 8 vCPUs (AMD EPYC).", "PBEsol single points in our DFT code, with a search for lower electronic states (96 atoms): 31 s on 16 vCPUs (AMD EPYC).", "the phases, bands and saddle relaxed again in LDA, in our DFT code, with steps from PET-MAD (96 atoms): 425 s on 8 vCPUs (AMD EPYC).", "LDA single points in our DFT code, with a search for lower electronic states (96 atoms): 23 s on 16 vCPUs (AMD EPYC).", "HSE06 single points in our DFT code, with a search for lower electronic states (96 atoms): 31 s on one H100.", "r²SCAN+rVV10 single points in our DFT code, with a search for lower electronic states and Berry phases (96 atoms): 64 s on 16 vCPUs (AMD EPYC).", "r²SCAN single points in our DFT code, with a search for lower electronic states and Berry phases (96 atoms): 72 s on 16 vCPUs (AMD EPYC).", "PBEsol single points in our DFT code, with a search for lower electronic states and Berry phases (96 atoms): 55 s on 16 vCPUs (AMD EPYC).", "LDA single points in our DFT code, with a search for lower electronic states and Berry phases (96 atoms): 56 s on 16 vCPUs (AMD EPYC)."]}